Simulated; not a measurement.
{"formula": "Hf3CoIr2", "space_group": "Cmmm", "property": "magnetic ground state among collinear orders", "method": {"name": "r²SCAN", "program": "dft", "known_error": "On metals of V to Ni other than oxides and halides in our tests, it told rightly whether a magnet has a net moment or is an antiferromagnet in 82 of 96, made strong magnets' net moments 14% too large on average, and gave moments to 13 of 22 that have no magnetic order. Its competing phases and elements may have used any of our builds. Put on one zero, their energies agreed within 0.13 meV per atom in nine of ten, but about one magnetic run in fifty ended in another state."}, "notes": ["The moments are spins alone, and a site's is that within a sphere whose radius is about 0.4 of its atom's shortest bond.", "The values with spin–orbit coupling rest on a further run, with no atom moved and the spins started along c. All the others leave it out.", "r²SCAN puts the magnetic metals Cr, Fe and Co too low in energy beside many of their compounds, so one that has been made can seem unstable, most of all where that element is among its competing phases.", "Plain r²SCAN's moments in the antiferromagnetic metals that we tested were about right where the measured ones are large, but 1 to 2 μB too high where those are about 2 μB or less. Plain r²SCAN also gives moments, small or large, to many metals that have no magnetic order."], "caution": "Some of these results are doubtful; see the notes after them.", "structure": {"cell": {"a": 4.548, "b": 13.648, "c": 6.564}, "sites": [["Hf", "4k", 0, 0, 0.2469], ["Hf", "8n", 0, 0.3314, 0.2433], ["Co", "4i", 0, 0.1674, 0], ["Ir", "2b", 0.5, 0, 0], ["Ir", "2c", 0.5, 0, 0.5], ["Ir", "4j", 0, 0.1653, 0.5]], "relaxed_in": "r²SCAN", "starting_structure": "a calculated one from the Alexandria database"}, "values": {"magnetic_order": "antiferromagnetic", "kind_of_order_is_decided_in_this_method": true, "net_moment_μB_per_formula_unit": 0.0, "site_moments_μB": {"Co": [1.66, -1.66]}, "with_spin_orbit": {"sizes_of_spin_moments_μB": {"Co": 1.67}}, "without_it_on_the_same_k_points": {"sizes_of_spin_moments_μB": {"Co": 1.66}}, "list_of_orders": [{"order": "spins opposed in all of the Co–Co pairs at 3.23 Å, none at 4.59 Å, all at 4.61 Å and all at 6.46 Å", "energy_meV_per_magnetic_atom": -12.2}, {"order": "the ground state's order (spins opposed in half of the Co–Co pairs at 3.23 Å, all at 4.59 Å, none at 4.61 Å and all at 6.46 Å)", "energy_meV_per_magnetic_atom": -11.8}, {"order": "spins opposed in none of the Co–Co pairs at 3.23 Å, none at 4.59 Å, all at 4.61 Å and all at 6.46 Å", "energy_meV_per_magnetic_atom": -11.6}, {"order": "spins opposed in none of the Co–Co pairs at 3.23 Å, none at 4.59 Å, all at 4.61 Å and none at 6.46 Å", "energy_meV_per_magnetic_atom": -8.8}, {"order": "parallel spins", "energy_meV_per_magnetic_atom": 0}]}, "ground_state": {"method": "r²SCAN", "program": "dft", "energy_above_hull_meV_per_atom": 33}, "notes_on_the_results": {"notes": ["By their coarse meshes of k-points, the list's energies can be several meV off.", "Spins are opposed in half of the Co–Co pairs at 3.20 Å and in all at 4.55 Å. The spins form (111) layers 1.2 to 2.4 Å apart, two up and two down.", "This is the lowest state found from 13 collinear starts. The list's distances and energies, per Co, are from rougher runs with fewer k-points, on the structure relaxed from parallel spins. With the two compared states relaxed and with the full k-points, this state lies 36 meV per Co below parallel spins. The order that is lowest in the list has no final run to set against this one, so the pattern of the opposed spins is in doubt. The list leaves out further states, from −6.3 up.", "In its magnetic order, a distortion strains the crystal by up to 2.0%, which is averaged out in the structure that is given."]}}